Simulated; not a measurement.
{"formula": "RbTl2MgF5", "space_group": "Immm", "property": "band gap", "method": {"name": "HSE06, without phonons or spin–orbit coupling, but for the values that name the coupling", "program": "dft"}, "notes": ["HSE06's band edges were sought on its k-mesh, at points where the ground state's bands lie at or near their edges, and where its own levels pointed to a narrower gap. So a place that symmetry doesn't fix is usually taken from those bands, and is only rough.", "The change that spin–orbit coupling makes to the gap is from HSE06 made self-consistent with it.", "In our tests on five halides of Tl or Pb, HSE06's gap with the coupling was 0.4 to 1.0 eV narrower than the measured one.", "Coordinates of k are in the reciprocal axes of the conventional cell."], "structure": {"cell": {"a": 3.924, "b": 6.227, "c": 13.187}, "sites": [["Rb", "2a", 0, 0, 0], ["Tl", "4j", 0.5, 0, 0.291], ["Mg", "2c", 0.5, 0.5, 0], ["F", "2d", 0.5, 0, 0.5], ["F", "8l", 0, 0.2227, 0.3911]], "relaxed_in": "r²SCAN", "starting_structure": "a calculated one from the Alexandria database"}, "values": {"band_gap_eV": 4.59, "gap_type": "indirect", "valence_top_at": "near k = (0.37, 0, 0)", "conduction_bottom_at": "zone-boundary point k = (0.5, 0.5, 0)", "least_direct_gap_eV": 4.69, "least_direct_gap_at": "zone-boundary point k = (0.5, 0.5, 0)", "band_gap_with_spin_orbit_eV": 4.44, "least_direct_gap_with_spin_orbit_eV": 4.54}, "ground_state": {"method": "r²SCAN", "program": "dft", "energy_above_hull_meV_per_atom": 29, "band_gap_eV": 4.02, "band_gap_with_spin_orbit_eV": 3.86, "magnetic_order": "none"}, "notes_on_the_results": {"on_the_method": {"known_error": "In our tests on ten ionic halides to which it gave 4 to 6 eV, HSE06 was 1.1 to 2.6 eV narrower than the measured band gap."}}, "run_times": {"this_property": ["HSE06 single point with band energies, 2 runs (9 atoms): 7 s (36 k-points, bands at 2 k-points) and 17 s (45 k-points, bands at 7 k-points) on 16 vCPUs.", "HSE06+SOC single point with band energies (9 atoms, 36 k-points, bands at 2 k-points): 72 s on 16 vCPUs (Intel Xeon).", "Together these used 26 vCPU-minutes."]}}